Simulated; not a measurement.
{"formula": "Y3BiRu4O14", "space_group": "R-3m", "property": "infrared spectrum", "method": {"name": "PBEsol+U (U = 3.5 eV on Ru), from the harmonic vibrations at Γ and the Born charges", "program": "dft", "known_error": "In our tests of r²SCAN on 200 measured infrared and Raman lines of 41 crystals, half of the frequencies were within 1.6% and nine in ten within 7%, soft ones worst, but no intensity was compared with a measurement; none of those tests was on a magnet or was in PBEsol+U."}, "notes": ["By symmetry, the optical modes are 5A1g + 7Eg, seen in Raman spectra alone; 10A2u + 14Eu, seen in infrared spectra alone; and 4A1u + 2A2g, seen in neither.", "Only a few kinds of bond are examined in naming a mode's motion, so it may also stretch others.", "The magnetic order has less symmetry than the atoms, and the modes are averaged over its domains, so any splitting that it causes is left out.", "The lines are at their harmonic, transverse frequencies. Stability away from Γ wasn't calculated. Intensities are areas, averaged over directions and for a mole of the formula as it's written. A relative one has the largest as 100, and is null where symmetry forbids the line. Brackets give the direction of the field that is absorbed. Only the main shares of the kinetic energy are given.", "The values leave out spin–orbit coupling.", "The remaining notes are on the crystal's structure and ground state.", "The magnetic orders were compared without spin–orbit coupling, which is strong on Ru, and can change which is lowest.", "r²SCAN can choose the wrong magnetic order, or give one to a crystal that really has none."], "caution": "The crystal's structure or ground state is in some doubt; see the notes after the results.", "structure": {"cell": {"a": 7.222, "c": 17.611}, "sites": [["Y", "9d", 0.5, 0, 0.5], ["Bi", "3a", 0, 0, 0], ["Ru", "3b", 0, 0, 0.5], ["Ru", "9e", 0.5, 0, 0], ["O", "6c", 0, 0, 0.129], ["O", "18h", 0.1377, 0.8623, 0.6956], ["O", "18h", 0.1402, 0.8598, 0.4453]], "relaxed_in": "r²SCAN", "starting_structure": "a calculated one from the Materials Project"}, "values": {"infrared_active_lines": 24, "strongest_line_cm-1": 570, "its_intensity_km_per_mol": 7416, "total_intensity_km_per_mol": 24813, "highest_polar_longitudinal_frequency_cm-1": 679, "lines": [{"frequency_cm-1": 60, "symmetry": "Eu (⊥ c)", "relative_intensity": 1, "raman_active": false, "kinetic_energy": "Bi 61%, Y 32%"}, {"frequency_cm-1": 71, "symmetry": "A1u", "relative_intensity": null, "raman_active": false, "kinetic_energy": "Y 99%"}, {"frequency_cm-1": 107, "symmetry": "Eu (⊥ c)", "relative_intensity": 1, "raman_active": false, "kinetic_energy": "Y 68%, Ru 17%"}, {"frequency_cm-1": 113, "symmetry": "A2u (∥ c)", "relative_intensity": 3, "raman_active": false, "kinetic_energy": "Bi 53%, Ru 31%"}, {"frequency_cm-1": 116, "symmetry": "Eu (⊥ c)", "relative_intensity": 15, "raman_active": false, "kinetic_energy": "Y 54%, Ru 32%"}, {"frequency_cm-1": 144, "symmetry": "A2u (∥ c)", "relative_intensity": 5, "raman_active": false, "kinetic_energy": "Y 66%, Bi 16%, Ru 16%"}, {"frequency_cm-1": 172, "symmetry": "Eu (⊥ c)", "relative_intensity": 1, "raman_active": false, "kinetic_energy": "Y 81%"}, {"frequency_cm-1": 186, "symmetry": "Eu (⊥ c)", "relative_intensity": 0, "raman_active": false, "kinetic_energy": "Ru 84%, O 15%"}, {"frequency_cm-1": 196, "symmetry": "A1u", "relative_intensity": null, "raman_active": false, "kinetic_energy": "Ru 86%"}, {"frequency_cm-1": 232, "symmetry": "A2g", "relative_intensity": null, "raman_active": false, "kinetic_energy": "O 100%"}, {"frequency_cm-1": 235, "symmetry": "Eu (⊥ c)", "relative_intensity": 0, "raman_active": false, "kinetic_energy": "Ru 52%, O 30%, Y 16%"}, {"frequency_cm-1": 244, "symmetry": "Eu (⊥ c)", "relative_intensity": 6, "raman_active": false, "kinetic_energy": "Ru 53%, O 42%"}, {"frequency_cm-1": 252, "symmetry": "A2u (∥ c)", "relative_intensity": 3, "raman_active": false, "kinetic_energy": "Ru 61%, O 30%"}, {"frequency_cm-1": 254, "symmetry": "Eg", "relative_intensity": null, "raman_active": true, "kinetic_energy": "O 100%"}, {"frequency_cm-1": 267, "symmetry": "A2u (∥ c)", "relative_intensity": 2, "raman_active": false, "kinetic_energy": "Ru 54%, O 25%, Y 17%"}, {"frequency_cm-1": 301, "symmetry": "Eu (⊥ c)", "relative_intensity": 3, "raman_active": false, "kinetic_energy": "O 86%"}, {"frequency_cm-1": 313, "symmetry": "Eu (⊥ c)", "relative_intensity": 13, "raman_active": false, "kinetic_energy": "O 65%, Ru 32%"}, {"frequency_cm-1": 314, "symmetry": "A2u (∥ c)", "relative_intensity": 21, "raman_active": false, "kinetic_energy": "O 76%, Ru 21%"}, {"frequency_cm-1": 317, "symmetry": "A1u", "relative_intensity": null, "raman_active": false, "kinetic_energy": "O 91%"}, {"frequency_cm-1": 328, "symmetry": "Eg", "relative_intensity": null, "raman_active": true, "kinetic_energy": "O 100%"}, {"frequency_cm-1": 328, "symmetry": "A1g", "relative_intensity": null, "raman_active": true, "kinetic_energy": "O 100%"}, {"frequency_cm-1": 331, "symmetry": "A2u (∥ c)", "relative_intensity": 5, "raman_active": false, "kinetic_energy": "Y 67%, Ru 20%"}, {"frequency_cm-1": 341, "symmetry": "A2u (∥ c)", "relative_intensity": 4, "raman_active": false, "kinetic_energy": "O 75%, Ru 18%"}, {"frequency_cm-1": 363, "symmetry": "Eg", "relative_intensity": null, "raman_active": true, "kinetic_energy": "O 100%"}, {"frequency_cm-1": 404, "symmetry": "Eg", "relative_intensity": null, "raman_active": true, "kinetic_energy": "O 100%"}, {"frequency_cm-1": 410, "symmetry": "A1g", "relative_intensity": null, "raman_active": true, "kinetic_energy": "O 100%"}, {"frequency_cm-1": 423, "symmetry": "Eu (⊥ c)", "relative_intensity": 71, "raman_active": false, "kinetic_energy": "O 77%"}, {"frequency_cm-1": 449, "symmetry": "A2u (∥ c)", "relative_intensity": 0, "raman_active": false, "kinetic_energy": "O 86%"}, {"frequency_cm-1": 464, "symmetry": "Eu (⊥ c)", "relative_intensity": 8, "raman_active": false, "kinetic_energy": "O 77%, Ru 21%"}, {"frequency_cm-1": 477, "symmetry": "A2u (∥ c)", "relative_intensity": 20, "raman_active": false, "kinetic_energy": "O 77%, Ru 22%", "motion": "stretches Ru–O"}, {"frequency_cm-1": 490, "symmetry": "A1g", "relative_intensity": null, "raman_active": true, "kinetic_energy": "O 100%"}, {"frequency_cm-1": 494, "symmetry": "Eu (⊥ c)", "relative_intensity": 5, "raman_active": false, "kinetic_energy": "O 75%, Ru 23%", "motion": "stretches Ru–O"}, {"frequency_cm-1": 520, "symmetry": "A1g", "relative_intensity": null, "raman_active": true, "kinetic_energy": "O 100%"}, {"frequency_cm-1": 555, "symmetry": "Eg", "relative_intensity": null, "raman_active": true, "kinetic_energy": "O 100%"}, {"frequency_cm-1": 561, "symmetry": "Eg", "relative_intensity": null, "raman_active": true, "kinetic_energy": "O 100%", "motion": "stretches Ru–O"}, {"frequency_cm-1": 565, "symmetry": "A2u (∥ c)", "relative_intensity": 47, "raman_active": false, "kinetic_energy": "O 89%", "motion": "stretches Ru–O"}, {"frequency_cm-1": 570, "symmetry": "A2g", "relative_intensity": null, "raman_active": false, "kinetic_energy": "O 100%", "motion": "stretches Ru–O"}, {"frequency_cm-1": 570, "symmetry": "Eu (⊥ c)", "relative_intensity": 100, "raman_active": false, "kinetic_energy": "O 88%", "motion": "stretches Ru–O"}, {"frequency_cm-1": 616, "symmetry": "A1u", "relative_intensity": null, "raman_active": false, "kinetic_energy": "O 95%", "motion": "stretches Ru–O"}, {"frequency_cm-1": 625, "symmetry": "Eu (⊥ c)", "relative_intensity": 0, "raman_active": false, "kinetic_energy": "O 95%", "motion": "stretches Ru–O"}, {"frequency_cm-1": 705, "symmetry": "A1g", "relative_intensity": null, "raman_active": true, "kinetic_energy": "O 100%", "motion": "stretches Ru–O"}, {"frequency_cm-1": 706, "symmetry": "Eg", "relative_intensity": null, "raman_active": true, "kinetic_energy": "O 100%", "motion": "stretches Ru–O"}]}, "ground_state": {"method": "r²SCAN", "program": "dft", "energy_above_hull_meV_per_atom": 4, "magnetic_order": "antiferromagnetic"}, "notes_on_the_results": {"notes": ["In r²SCAN the gap is under 0.3 eV, so the crystal was relaxed again in PBEsol+U, with a U of 3.5 eV on Ru. These results are for that crystal, and the structure that is given is the one from which it began. The new cell is 1.1% smaller, and its gap on the k-mesh is 0.97 eV.", "The Born charges, as means over directions and each element's atoms, are 3.97 for Y, 4.90 for Bi, 4.92 for Ru and −2.61 for O. A line's dipole needn't follow from the mean Born charges, since their principal values run from 3.18 to 6.42 for Ru and from −4.03 to −1.58 for O.", "The remaining notes are on the crystal's structure and ground state.", "In its magnetic order, a distortion shifts atoms by up to 0.06 Å, which is averaged out in the structure that is given.", "The ground state's band edges weren't searched for again with spin–orbit coupling, so its gap with that may be too wide.", "Without a U, the gap in r²SCAN of a compound with moments on an open d shell can be several times too narrow."]}, "run_times": {"this_property": ["PBEsol+U single point, 3 runs (44 atoms, spin-polarised): from 18 s (24 k-points) to 50 s (72 k-points) on 16 vCPUs (AMD EPYC), summing to 1.7 min.", "PBEsol+U search for the lowest filling of the orbitals (44 atoms, 4 k-points, spin-polarised, light settings): 7.8 min on 4 vCPUs (Intel Xeon).", "PBEsol+U relaxation (44 atoms, 24 k-points, spin-polarised, 6 steps): 47 s on 16 vCPUs (AMD EPYC).", "PBEsol+U single point with band energies, 2 runs (44 atoms, 72 k-points, spin-polarised): 60 s (bands at 24 k-points) and 2.4 min (bands at 95 k-points) on 16 vCPUs (AMD EPYC).", "PBEsol+U DFPT Γ-point phonons, permittivity and Born charges with their ground state (44 atoms, 48 k-points, further k-points of its own for the field's response, spin-polarised): 33 min on 16 vCPUs (AMD EPYC).", "Together these used 11 vCPU-hours."]}}